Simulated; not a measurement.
{"material": "amorphous Hf₆₂Sc₂₄Al₁₄ oxide", "family": "amorphous high-κ oxides", "design": {"base": "Hf", "second": "Al", "second_percent": 14, "third": "Sc", "third_percent": 24, "fourth": null, "fourth_percent": 0, "nitrogen": 0}, "nominal_atomic_percent": {"Al": 4.98, "Hf": 22.06, "O": 64.41, "Sc": 8.54}, "method": "One cell of this glass, which learned potentials quenched from the melt and DFT then relaxed. One cell's values scatter about the glass's. Springs kept the hot anions from pairing. So fast a quench leaves more disorder than a real glass has, and the composition may really crystallise or unmix. VASP then calculated the cells in r²SCAN+rVV10 at one k-point, without spin. A cell counts as relaxed if no force is over 0.15 eV/Å. A learned potential proposes how the ions follow a strain or a field, and directions in which it slides are pinned. That can leave one cell's modulus a fifth too high. The moduli are Voigt's averages, an upper bound. Neighbours are counted within 1.32 times the cation's usual distance to its three nearest anions, and their means are over the cations. The mean bond length averages each kind of bond's median. The formation energy is from the elements' crystals and molecules, whose runs had their own cutoff and k-meshes, with no correction. The electrons' responses are plain r²SCAN's. The spectrum is of independent electrons on a finer mesh, with the empty bands raised by HSE06's shift. Tauc's line is fitted where α is 30,000 to 200,000 per cm, and no gap is given where it ends well below the cells' lowest transitions. The index is at 633 nm, from ε∞ in a finite field, with that spectrum's dispersion.", "check_against_measurements": {"summary": "Against measurements on dense films and bulk glasses of oxides and oxynitrides, this method's mean error, and its root-mean-square error in a change, were: density 1% low and 5% (45 cases); Young's modulus 18% low and 21% (29 cases); index 1% high and 3% (34 cases); dielectric constant κ 3% low and 37% (76 cases); Tauc gap 13% low and 23% (31 cases, and 1 with no value). Over amorphous materials of all sorts, they were 1% high and 2% for 50 bond lengths, and 1% high and 13% for 53 coordination numbers. No formation energy or thermal conductivity was compared.", "properties": {"density": {"bar": "met", "least_change_taken_as_resolved": "12%"}, "Young's modulus": {"bar": "missed, with an error in a change of 21% (23% among films), against a bar of 11% and 64% for predicting no change", "least_change_taken_as_resolved": "26%"}, "refractive index": {"bar": "missed, with an error in a change of 4.1% among films, against a bar of 3.5% and 19% for predicting no change", "least_change_taken_as_resolved": "7%"}, "dielectric constant κ": {"bar": "missed, with an error in a change of 37% (45% among films), against a bar of 15% and 90% for predicting no change", "least_change_taken_as_resolved": "57%"}, "Tauc gap": {"bar": "missed, with an error in a change of 23%, against a bar of 9% and 39% for predicting no change", "least_change_taken_as_resolved": "26%"}, "mean bond length": {"bar": "missed, with an error in a change of 2.7% among films, against a bar of 2% and 22% for predicting no change", "least_change_taken_as_resolved": "4%"}, "mean coordination number": {"bar": "missed, with an error in a change of 13% (15% among films), against a bar of 10% and 69% for predicting no change", "least_change_taken_as_resolved": "17%"}}}, "atoms_in_the_cell": {"Al": 5, "Hf": 22, "O": 65, "Sc": 9}, "density_g_per_cm3": 7.667, "youngs_modulus_gpa": 145.653, "mean_coordination": 6.0, "mean_bond_length_angstrom": 2.062, "formation_energy_ev_per_atom": -3.701, "static_dielectric_constant": 18.405, "refractive_index": 2.059, "tauc_gap_ev": 5.621, "bulk_modulus_gpa": 147.562, "shear_modulus_gpa": 54.532, "electronic_dielectric_constant": 4.122, "hse06_gap_between_levels_at_gamma_ev": 5.503, "failures": [], "structure_from_the_learned_potential": {"cubic_cell_side_angstrom": 10.644, "positions_angstrom": {"Al": [[6.365, 3.018, 2.912], [4.334, 4.303, 3.995], [5.783, 5.024, 10.364], [4.551, 7.203, 8.557], [4.684, 9.201, 0.044]], "Hf": [[5.95, 3.271, 6.236], [6.38, 1.861, 9.306], [4.429, 1.226, 1.649], [1.506, 0.54, 0.521], [2.558, 9.073, 3.625], [7.923, 8.121, 4.605], [0.779, 3.105, 8.213], [5.459, 0.241, 4.715], [2.548, 1.697, 4.737], [7.442, 10.232, 1.942], [8.779, 4.884, 5.096], [8.958, 2.459, 1.243], [7.942, 7.453, 0.169], [4.346, 7.037, 5.466], [1.191, 6.202, 6.228], [9.395, 0.065, 9.55], [8.8, 1.914, 6.203], [10.334, 6.943, 2.861], [0.695, 10.573, 6.848], [6.276, 9.517, 7.822], [2.935, 6.71, 1.071], [1.066, 3.788, 2.968]], "O": [[0.56, 9.73, 10.179], [10.013, 4.01, 9.385], [7.695, 0.202, 8.351], [2.395, 2.156, 1.556], [7.781, 1.3, 0.028], [0.748, 1.977, 3.79], [2.665, 3.666, 4.186], [5.096, 5.56, 8.806], [10.366, 1.479, 0.033], [9.012, 0.845, 2.44], [7.368, 4.91, 6.511], [1.275, 10.227, 2.334], [4.374, 8.899, 4.481], [1.964, 1.639, 6.68], [6.942, 3.856, 9.772], [4.724, 2.76, 7.874], [5.127, 0.115, 9.12], [2.136, 1.744, 9.369], [7.505, 3.577, 1.809], [4.391, 8.064, 1.583], [0.337, 5.321, 4.101], [9.785, 8.679, 3.65], [6.045, 8.307, 9.594], [6.216, 4.051, 4.294], [9.648, 6.665, 1.013], [4.229, 5.207, 0.542], [7.783, 8.604, 6.558], [10.119, 9.393, 7.988], [3.141, 6.587, 7.355], [5.252, 7.875, 7.095], [1.578, 10.263, 4.964], [8.491, 9.419, 0.211], [6.623, 6.118, 0.807], [4.83, 2.362, 0.003], [4.493, 2.109, 5.184], [2.292, 9.841, 7.844], [2.278, 7.478, 5.084], [3.357, 10.423, 0.49], [10.27, 3.927, 1.555], [7.109, 9.856, 4.013], [4.638, 3.223, 2.505], [9.743, 0.277, 5.534], [7.431, 2.652, 7.68], [1.682, 7.537, 2.525], [8.529, 6.281, 3.637], [7.35, 8.203, 2.133], [1.687, 4.358, 6.833], [10.231, 1.368, 7.902], [9.744, 6.633, 5.903], [5.014, 10.533, 6.622], [0.568, 7.017, 7.906], [3.655, 0.408, 3.472], [8.431, 6.542, 9.041], [9.741, 3.757, 6.822], [6.204, 1.244, 2.835], [4.162, 5.999, 3.443], [1.4, 6.891, 10.487], [6.918, 1.542, 5.528], [4.451, 4.838, 5.872], [2.052, 4.324, 9.38], [6.233, 7.1, 4.568], [8.897, 3.023, 4.518], [5.711, 10.313, 1.025], [3.544, 8.012, 9.794], [1.91, 4.907, 1.477]], "Sc": [[10.466, 0.096, 3.633], [1.548, 8.351, 9.087], [5.787, 6.882, 2.54], [3.517, 0.852, 8.09], [0.33, 5.226, 0.025], [8.289, 4.464, 8.344], [9.277, 7.623, 7.575], [3.109, 3.525, 0.254], [3.543, 4.618, 7.745]]}}, "structure_relaxed_by_dft": {"cubic_cell_side_angstrom": 10.604, "positions_angstrom": {"Al": [[6.377, 2.976, 2.948], [4.297, 4.287, 4.0], [5.8, 4.877, 10.439], [4.73, 7.103, 8.606], [4.668, 9.231, 0.016]], "Hf": [[5.844, 3.203, 6.334], [6.312, 1.719, 9.319], [4.387, 1.224, 1.671], [1.451, 0.514, 0.557], [2.569, 9.02, 3.638], [7.986, 8.158, 4.522], [0.727, 3.066, 8.186], [5.481, 0.236, 4.682], [2.521, 1.687, 4.758], [7.484, 10.328, 1.861], [8.067, 5.006, 4.778], [8.795, 2.823, 0.718], [7.87, 7.423, 0.165], [4.345, 6.966, 5.513], [0.961, 6.028, 5.931], [9.418, 10.59, 9.5], [8.768, 2.006, 6.234], [10.354, 6.973, 2.731], [0.654, 10.514, 6.791], [6.297, 9.441, 7.75], [2.954, 6.715, 0.991], [1.044, 3.753, 2.92]], "O": [[0.648, 9.661, 10.061], [9.817, 3.835, 9.608], [7.664, 0.172, 8.36], [2.353, 2.182, 1.59], [7.672, 1.196, 0.094], [0.745, 1.988, 3.831], [2.642, 3.657, 4.177], [5.258, 5.418, 8.82], [10.275, 1.421, 0.05], [9.013, 0.949, 2.328], [7.203, 4.816, 6.585], [1.279, 10.196, 2.358], [4.439, 8.781, 4.453], [1.905, 1.665, 6.71], [7.113, 3.715, 10.027], [4.622, 2.698, 7.92], [5.068, 0.006, 9.111], [2.126, 1.763, 9.413], [7.644, 3.625, 2.067], [4.38, 8.074, 1.566], [0.466, 5.44, 3.933], [9.845, 8.671, 3.667], [6.1, 8.229, 9.568], [6.218, 4.051, 4.33], [9.648, 6.679, 0.895], [4.182, 5.151, 0.488], [7.799, 8.648, 6.481], [10.09, 9.286, 7.909], [3.272, 6.598, 7.467], [5.378, 7.755, 7.086], [1.607, 10.237, 4.97], [8.503, 9.344, 0.191], [6.577, 6.069, 0.88], [4.818, 2.384, 0.026], [4.474, 2.115, 5.164], [2.299, 9.807, 7.763], [2.263, 7.386, 5.114], [3.331, 10.425, 0.489], [10.217, 3.963, 1.564], [7.129, 9.869, 3.986], [4.665, 3.229, 2.535], [9.699, 0.393, 5.499], [7.322, 2.608, 7.758], [1.74, 7.555, 2.456], [8.532, 6.375, 3.382], [7.316, 8.258, 2.108], [1.645, 4.354, 6.776], [10.19, 1.304, 7.914], [9.425, 6.462, 5.769], [5.064, 10.5, 6.592], [0.542, 6.945, 7.641], [3.657, 0.38, 3.493], [8.401, 6.477, 8.996], [9.708, 3.696, 7.107], [6.179, 1.243, 2.828], [4.206, 5.995, 3.488], [1.426, 6.865, 10.343], [6.913, 1.611, 5.494], [4.405, 4.803, 5.878], [1.928, 4.333, 9.326], [6.397, 6.893, 4.62], [8.935, 3.272, 4.695], [5.675, 10.321, 1.021], [3.613, 7.967, 9.748], [1.895, 4.921, 1.431]], "Sc": [[10.359, 0.2, 3.56], [1.616, 8.209, 8.874], [5.774, 6.969, 2.566], [3.438, 0.843, 8.134], [0.328, 5.223, 0.018], [8.214, 4.447, 8.342], [9.205, 7.517, 7.476], [3.029, 3.488, 0.213], [3.455, 4.67, 7.753]]}}, "run_times": ["melt and quench on the learned potential PET-MAD-S 1.6 (with VASP's single points, to correct its pressure), 6 runs (96 to 104 atoms): 7,097 to 10,346 s each on 4 vCPUs (AMD EPYC).", "r²SCAN+rVV10 relaxation in VASP, 6 runs (96 to 104 atoms): 332 to 1,510 s each on 16 vCPUs (AMD EPYC, Intel Xeon).", "r²SCAN response to a field in VASP, 4 runs (96 to 104 atoms): 1,127 to 2,661 s each on 16 vCPUs (AMD EPYC, Intel Xeon).", "r²SCAN+rVV10 force constants in VASP, 4 runs (96 to 104 atoms): 804 to 1,437 s each on 16 vCPUs (AMD EPYC, Intel Xeon).", "r²SCAN+rVV10 elastic constants in VASP, 6 runs (96 to 104 atoms): 937 to 1,968 s each on 16 vCPUs (AMD EPYC).", "HSE06 levels in VASP, 4 runs (96 to 104 atoms): 311 to 473 s each on 16 vCPUs (AMD EPYC, Intel Xeon).", "r²SCAN optical spectrum in VASP, 4 runs (96 to 104 atoms): 871 to 1,238 s each on 16 vCPUs (AMD EPYC, Intel Xeon)."]}